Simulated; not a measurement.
{"kind": "the pinning of a ferroelectric domain wall by a point defect", "material": "GaN", "phase": "wurtzite (P6₃mc), whose non-polar parent has flat hexagonal layers. That phase is assumed, and needn't be the stable one, nor switch in practice", "condition": "on its own relaxed lattice", "wall": "180° wall on (21-30), an IDB* with a kink every 2½ cells, whose step moves those kinks", "defect": "Zr in place of Ga, with a charge of +1", "site": "at (0.333, 0.667, 0) of the non-polar parent's cell", "method": "Plane-wave PAW DFT at 0 K, with no applied field and no zero-point energy, in our DFT code, whose builds are named with the runs below. The main method is r²SCAN+rVV10, on whose forces the structures were relaxed. The periodic cell has 216 sites and two walls, and is 28 Å long. Its vectors are held at the clean cell's, midway through a step. The defect repeats every 8.4 Å along the wall, one to 87 Å², and every energy is for that area. A uniform background balances its charge, with no correction. Its images make a charged sheet, whose field can attract a wall that is more polarisable than a domain. One wall was put at 8 places, 1.0 Å apart. At each, the defect began on its own site, wherever the switching had carried that, and its diffusion wasn't searched. Deep in a domain the defect lies 8.7 Å or more from either wall. Each time DFT relaxed it, the learned potential PET-MAD then relaxed 11 shaken copies, and DFT tried the lowest other forms that it found, and those from the wall's other places, if any. A wall's stated distance leaves out any slide or lean of under a fifth of a step. At its lowest place, the host's moves and any empty site count from a clean cell whose wall lies only about there, which can shift them by 0.1 Å or more. A climbing elastic band joins each place to the next. It began on the clean wall's path, and on another too where PET-MAD found a lower one from other orders of the moving rows. The values in r²SCAN, PBEsol, LDA and HSE06 are single points on the main method's structures, stretched to each one's own lattice, which tend to agree better than separate relaxations would. Our DFT code's energies are on a shifted 2×2×1 k-mesh, at a cutoff of 540 eV (510 in HSE06). Its search for lower electronic states was on for each of those points, which were closed shells, without spin.", "numerical_checks": "For 55 cases in AlN, GaN and ZnO, a cell of 1.5 or 2 times the area, with longer columns, changed 54 bindings by 0.012 eV on average (7% of their mean size, and 0.15 eV at most, though some under 0.04 eV rose by half or more), and one by 0.22 eV, or 46% (GaN's N vacancy with a charge of +3, which took another form in the wider cell). But the barrier through the defect, less the clean wall's, fell in 46 of the 47 that have one, on average by about 100% of its mean size, and in nine enough to change its sign. For three defects in PbTiO₃, at 2.25 times the area, those two changes were 27% and 87%. For six at HfO₂'s Pbca wall, at twice the area, they were 7% and 104%, and for a charged vacancy the second changed sign. At another of HfO₂'s (010) walls three bindings fell by 8 to 38%, most for a charged vacancy that had held the wall partway through a step. So barriers, and such bindings, hold only for the cell that is named. Other walls of fluorites, and the niobates, hadn't been compared so. In 16 cases VASP's bindings on the same structures differed by 4% on average. Three times as many shaken copies changed none of 15 defects in AlN, HfO₂ and PbTiO₃ by over 1 meV, but shakes can miss a lower form altogether. Only fluorites can have had such starts, and the method says if they did. ", "series": ["The 180° wall on (21-30), an IDB* with a kink every 2½ cells, whose step moves those kinks, in GaN, on its own relaxed lattice, with a defect at (0.333, 0.667, 0) of the non-polar parent's cell, in a supercell of 216 sites, changing the defect"], "lab_check": "No measured barrier or binding energy was found, nor any directly measured wall energy, so those are unchecked. The main method met five of six marks on walls' structure and gap, which were set beforehand. At GaN's (10-10) wall one domain's Ga layers lie 7.5 pm along c from the other's N layers, against a measured 8 ± 1 (7% less), and the wall expands by 4.7 pm, against 0 ± 4, which is the miss (1.7% of the planes' spacing; Labat et al., doi:10.1021/acsnano.5b03857). That plane is lower than (11-20), as is seen. The gap there is unchanged within 0.4%, where luminescence suggests a fall of 0.55% (arXiv:1607.04036). That met its mark only barely, so small changes of a gap shouldn't be trusted. In GaN with 31% Sc, the steps between facing columns are 2% larger for the metals, and 15% smaller for N, than those imaged in a film that its authors modelled at that share (arXiv:2312.08645).", "frame": "The wall lies in the xy plane, with the domain A above it and B below, and a step moves it upwards, so that B grows. From the non-polar parent, A's cations are shifted against its anions towards +x, and B's towards −x, and at a 90° wall both towards +z as well. A row is a line of atoms along x.", "meanings": "The binding energy is how far the lowest of the wall's places lies below the defect deep in the domain that it prefers. It's about zero or negative for a defect that repels the wall. The highest climb is the largest rise from any place to a later one as the wall passes, where steps beyond those calculated are taken to have the clean barrier.", "binding_energy_eV": {"r²SCAN+rVV10": 0.15, "r²SCAN": 0.137, "PBEsol": 0.151, "LDA": 0.169, "HSE06": 0.139}, "energy_deep_in_B_less_that_deep_in_A_eV": {"r²SCAN+rVV10": 0.0, "r²SCAN": 0.0, "PBEsol": 0.0, "LDA": 0.0, "HSE06": 0.0}, "clean_wall's_barrier_eV": {"r²SCAN+rVV10": 1.138, "r²SCAN": 1.135, "PBEsol": 1.095, "LDA": 1.146, "HSE06": 1.137}, "barrier_of_the_step_through_the_defect_upwards_and_downwards_eV": {"r²SCAN+rVV10": [0.759, 0.765], "r²SCAN": [0.771, 0.776], "PBEsol": [0.736, 0.741], "LDA": [0.76, 0.765], "HSE06": [0.773, 0.778]}, "highest_climb_to_pass_the_defect_upwards_and_downwards_eV": {"r²SCAN+rVV10": [1.288, 1.314], "r²SCAN": [1.272, 1.296], "PBEsol": [1.246, 1.268], "LDA": [1.315, 1.34], "HSE06": [1.276, 1.302]}, "agreement": "The methods agree on the sign of the defect's binding energy to the wall, and span 19% of the largest value. The methods agree on the sign of the barrier of the step through the defect, as the mean of its two directions, less the clean wall's, and span 7% of the largest value. The methods agree on the sign of the highest climb to pass the defect, in the harder direction, less the clean wall's barrier, and span 16% of the largest value.", "as_the_wall_passes": {"states": ["defect deep in A", "wall 3.5 Å below the defect", "top of band 1", "wall 2.4 Å below the defect", "top of band 2", "wall 1.4 Å below the defect", "top of band 3", "wall 0.3 Å below the defect", "top of band 4", "wall 0.7 Å above the defect", "top of band 5", "wall 1.7 Å above the defect", "top of band 6", "wall 2.8 Å above the defect", "top of band 7", "wall 3.8 Å above the defect", "defect deep in B"], "energies_eV": {"r²SCAN+rVV10": [0.0, 0.0, 1.164, -0.014, 1.036, -0.093, 1.037, -0.144, 0.615, -0.15, 1.013, -0.07, 1.113, -0.02, 1.118, -0.008, 0.0], "r²SCAN": [0.0, 0.0, 1.159, -0.015, 1.044, -0.082, 1.045, -0.131, 0.639, -0.137, 1.014, -0.069, 1.111, -0.021, 1.114, -0.008, 0.0], "PBEsol": [0.0, 0.0, 1.117, -0.018, 0.985, -0.093, 0.991, -0.146, 0.59, -0.151, 0.966, -0.073, 1.064, -0.024, 1.075, -0.007, 0.0], "LDA": [0.0, -0.001, 1.17, -0.016, 1.02, -0.111, 1.024, -0.164, 0.596, -0.169, 1.019, -0.071, 1.119, -0.021, 1.126, -0.007, 0.0], "HSE06": [0.0, 0.002, 1.162, -0.016, 1.044, -0.084, 1.046, -0.134, 0.639, -0.139, 1.014, -0.07, 1.111, -0.022, 1.117, -0.006, 0.0]}}, "in_r²SCAN+rVV10": {"clean_wall_energy_mJ_per_m2": 390, "single_domain": {"lattice_Å": {"a": 3.177, "c": 5.174}, "change_of_polarisation_as_the_wall_passes_by_Berry_phases_µC_per_cm2": 268.4}, "deep_in_A": {"Zr in place of Ga": {"distances_to_the_nearest_counter_ions_Å": [2.05, 2.05, 2.05, 2.06, 3.12], "Bader_charge": 2.31}, "furthest_move_of_a_host_atom": "N, by 0.13 Å"}, "deep_in_B": {"Zr in place of Ga": {"distances_to_the_nearest_counter_ions_Å": [2.05, 2.05, 2.05, 2.06, 3.12], "Bader_charge": 2.31}, "furthest_move_of_a_host_atom": "N, by 0.12 Å"}, "at_the_lowest_of_the_wall's_places": {"Zr in place of Ga": {"distances_to_the_nearest_counter_ions_Å": [2.03, 2.05, 2.05, 2.1, 2.96], "Bader_charge": 2.32}, "furthest_move_of_a_host_atom": "N, by 0.15 Å"}}, "from_the_last_filled_level_to_the_first_empty_one_on_the_k-mesh_deep_in_A_deep_in_B_and_at_the_lowest_place_eV": {"about": "The charged sheet bends the bands across this cell, which can narrow these by 1 eV or more, and in a squat cell its images can widen them. So they're neither the crystal's gap nor a lone defect's level.", "r²SCAN+rVV10": [3.14, 3.14, 3.08], "HSE06": [3.95, 3.95, 3.89], "with_the_walls_and_no_defect": {"r²SCAN+rVV10": 3.39, "HSE06": 4.23}}, "structure_in_r²SCAN+rVV10": {"about": "The atoms within 3.9 Å of the defect at the lowest of the wall's places, in Å from it.", "atoms": ["Zr 0.000 0.000 0.000", "N 0.505 1.926 0.368", "N -0.042 -1.308 1.576", "N 0.529 -0.653 -1.872", "N -2.099 -0.006 -0.014", "Ga -2.050 -1.272 1.505", "N 2.959 -0.010 -0.006", "Ga 2.485 -0.630 -1.794", "Ga 2.516 1.831 0.351", "Ga -0.154 3.053 -1.055", "Ga -0.151 -2.446 -2.141", "Ga -0.152 0.603 -3.199", "Ga -2.734 1.786 0.325", "Ga -2.753 -0.623 -1.754", "Ga 0.568 -3.070 1.159", "Ga 0.592 2.423 2.252", "Ga 0.593 -0.631 3.274", "N 0.483 -3.582 -0.723", "N 0.491 2.386 -2.767", "Ga 3.131 -1.267 1.500", "N -0.063 1.168 3.541", "N -2.090 2.985 -1.041", "N -2.097 0.582 -3.123", "N -2.092 -2.411 -2.091"]}, "run_times": ["r²SCAN+rVV10 relaxation of the unit cell in our DFT code, with starts or steps proposed by the learned potential PET-MAD, and its Berry phases (4 atoms): 25 s on 8 vCPUs (AMD EPYC).", "r²SCAN+rVV10 relaxations and elastic bands of a clean wall in our DFT code, with starts or steps proposed by the learned potential PET-MAD (108 atoms): 1,706 s on 8 vCPUs (AMD EPYC).", "r²SCAN+rVV10 single points in our DFT code, with a search for lower electronic states (108 atoms): 219 s on 8 vCPUs (AMD EPYC).", "r²SCAN+rVV10 relaxations and elastic bands of the clean wall in the defect's cell, in our DFT code, with starts or steps proposed by the learned potential PET-MAD (216 atoms): 3,558 s on 32 vCPUs (AMD EPYC).", "r²SCAN+rVV10 relaxations of the defect with the wall at one place, in our DFT code, with starts or steps proposed by the learned potential PET-MAD, 10 runs (216 atoms): 187 to 258 s each on 16 vCPUs (AMD EPYC, Intel Xeon).", "r²SCAN+rVV10 relaxations in our DFT code, where the defect's forms at the wall's places differed, from each other's: 8 s on 16 vCPUs (Intel Xeon).", "r²SCAN+rVV10 elastic bands of one step of the wall, in our DFT code, with starts or steps proposed by the learned potential PET-MAD, 7 runs (216 atoms): 1,269 to 1,498 s each on 16 vCPUs (AMD EPYC, Intel Xeon).", "r²SCAN+rVV10 single points in our DFT code, with a search for lower electronic states, 2 runs (216 atoms): 608 to 3,087 s each on 16 vCPUs (AMD EPYC).", "r²SCAN relaxation of the unit cell in our DFT code, with starts or steps proposed by the learned potential PET-MAD, and its Berry phases (4 atoms): 25 s on 8 vCPUs (AMD EPYC).", "r²SCAN single points in our DFT code, with a search for lower electronic states, 2 runs (216 atoms): 405 to 2,657 s each on 16 vCPUs (AMD EPYC).", "PBEsol relaxation of the unit cell in our DFT code, with starts or steps proposed by the learned potential PET-MAD, and its Berry phases (4 atoms): 22 s on 8 vCPUs (AMD EPYC).", "PBEsol single points in our DFT code, with a search for lower electronic states, 2 runs (216 atoms): 394 to 747 s each on 16 vCPUs (AMD EPYC).", "LDA relaxation of the unit cell in our DFT code, with starts or steps proposed by the learned potential PET-MAD, and its Berry phases (4 atoms): 28 s on 8 vCPUs (AMD EPYC).", "LDA single points in our DFT code, with a search for lower electronic states, 2 runs (216 atoms): 319 to 822 s each on 16 vCPUs (AMD EPYC).", "HSE06 relaxation of the unit cell in our DFT code, with starts or steps proposed by the learned potential PET-MAD (4 atoms): 28 s on 8 vCPUs (AMD EPYC).", "HSE06 single points in our DFT code, with a search for lower electronic states (216 atoms): 190 s on one H200.", "HSE06 single points in our DFT code, with a search for lower electronic states (216 atoms): 385 s on one H100."]}